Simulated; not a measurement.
{"material": "amorphous Ti₀.₇Sc₀.₃O₁.₅₉N₀.₁₈ on monolayer MoS₂", "family": "amorphous insulators on monolayer channels", "design": {"channel": "MoS2", "host": "Ti", "guest": "Sc", "share": 0.3, "nitrogen": 0.1}, "what": "one cell of amorphous Ti₀.₇Sc₀.₃O₁.₅₉N₀.₁₈", "formula": "Sc11Ti26N7O58", "method": "Quenched from the melt with the learned potential PET-MAD, which also gave the vibrations, and relaxed with its cell in r²SCAN (our DFT code). The gap with vibrations is from one snapshot, so its difference from the gap at rest is noisy. A gap is at Γ. It passes over one filled level for every 20 anions, and up to as many empty ones that are spread over fewer than ten atoms. The number of empty levels that are passed over is 1 in r²SCAN, 0 in HSE06, and in dielectric-dependent PBE0 1 at rest and 0 in the snapshot. So those four gaps may not all end on the same level. With no empty level passed over in each, and the same filled ones, the gaps would be 2.85, 3.92, 4.22 and 4.20 eV. Our DFT code is version 0.2.0, and VASP is version 6.6.1, in our patched build r10. PET-MAD gives forces in two ways, as the gradient of its energy and by a quicker direct prediction, which needn't agree with it. This cell was quenched with the gradient, and the glasses in the method's own check against measurements with the direct forces. The optical permittivity is from r²SCAN in VASP.", "check_against_measurements": {"summary": "This method failed its check, against 20 barriers for holes by photoemission on MoS₂ and WS₂ of one or more layers. A change of insulator was 1.31 eV off (root mean square), where 0.5 was allowed and predicting no change gives 1.28. The values were 1.0 eV off, and the worst, one each of TiO₂ and ZnO, 2.5 eV. Three changes of channel on silica were 0.95 eV off, against 0.57. Six conduction edges by internal photoemission were from 0.4 eV too low to 1.4 eV too high. These figures are from before hydrogen was tethered to the anions in the melt. The channel's gap, which the barrier for electrons subtracts, is unchecked, as are the density, the permittivity and the bonds.", "properties": {}}, "caveats": ["By our own rule, a cell is partly crystallised if its cations' strongest Bragg peak is over half a perfect crystal's. Glassy ones have 0.15 to 0.4 of it, and some lie between.", "The hybrid's gaps of these glasses can miss those of real films by about 2 eV either way. Silica's is 9.9 eV against a measured 8.9 (Afanas'ev and Stesmans, 2000)."], "quench_ps": 14.4, "partly_crystallised": false, "density_g_cm3": 3.583, "optical_permittivity_zz": 5.058, "gap_ev": {"r2scan": 2.987, "hse06": 3.922, "dielectric_dependent_pbe0": 4.327, "dielectric_dependent_pbe0_with_vibrations": 4.2}, "cations": {"Sc": {"anions_around": 6.0, "median_bond_angstrom": 2.105}, "Ti": {"anions_around": 5.269, "median_bond_angstrom": 1.931}}, "largest_force_left_ev_angstrom": 0.037, "structure_from_learned_potential": {"lattice_angstrom": [[10.843, 0.0, 0.0], [0.0, 10.843, 0.0], [0.0, 0.0, 10.843]], "sites_fractional": [["Sc", 0.1062, 0.5274, 0.326], ["O", 0.3743, 0.966, 0.3709], ["Ti", 0.0044, 0.7137, 0.7052], ["O", 0.0007, 0.3706, 0.3564], ["Ti", 0.416, 0.5526, 0.2177], ["O", 0.5721, 0.1794, 0.0619], ["O", 0.422, 0.9418, 0.0913], ["Ti", 0.0437, 0.0428, 0.3541], ["O", 0.6345, 0.6069, 0.8763], ["O", 0.5018, 0.3903, 0.8598], ["N", 0.5392, 0.3285, 0.5549], ["Sc", 0.7603, 0.0568, 0.8105], ["O", 0.3413, 0.7286, 0.1896], ["O", 0.884, 0.9274, 0.3729], ["O", 0.582, 0.0212, 0.8715], ["Ti", 0.8219, 0.3451, 0.6693], ["Ti", 0.7547, 0.7334, 0.9156], ["Ti", 0.9261, 0.6804, 0.1784], ["Sc", 0.9014, 0.4774, 0.9706], ["Sc", 0.1207, 0.3061, 0.4995], ["O", 0.2914, 0.3912, 0.9574], ["Ti", 0.4578, 0.8603, 0.4649], ["O", 0.9408, 0.0951, 0.7779], ["O", 0.3308, 0.1208, 0.929], ["Ti", 0.5766, 0.9858, 0.0435], ["O", 0.4779, 0.419, 0.1291], ["O", 0.4587, 0.215, 0.344], ["O", 0.5192, 0.5607, 0.3477], ["Ti", 0.972, 0.1964, 0.9342], ["Sc", 0.41, 0.2689, 0.0268], ["O", 0.0025, 0.5329, 0.1397], ["Ti", 0.9946, 0.907, 0.9438], ["Ti", 0.7247, 0.9718, 0.3311], ["Sc", 0.1456, 0.4204, 0.0636], ["O", 0.5189, 0.91, 0.6161], ["O", 0.7311, 0.2841, 0.2725], ["O", 0.771, 0.9892, 0.6355], ["Sc", 0.234, 0.0256, 0.058], ["Sc", 0.2276, 0.8235, 0.3184], ["O", 0.4021, 0.8426, 0.8576], ["Ti", 0.9667, 0.7618, 0.4259], ["O", 0.7425, 0.3759, 0.0332], ["N", 0.2739, 0.9866, 0.7187], ["Ti", 0.7254, 0.2246, 0.1048], ["O", 0.4395, 0.1606, 0.7243], ["O", 0.247, 0.4901, 0.2111], ["N", 0.8296, 0.6787, 0.327], ["O", 0.8101, 0.1407, 0.9821], ["Ti", 0.6097, 0.6039, 0.7007], ["Ti", 0.223, 0.8419, 0.8066], ["O", 0.7081, 0.4586, 0.6991], ["O", 0.7858, 0.3078, 0.5034], ["N", 0.6679, 0.6615, 0.5469], ["O", 0.8224, 0.8935, 0.8982], ["O", 0.2417, 0.4676, 0.7277], ["Ti", 0.269, 0.15, 0.7666], ["O", 0.6108, 0.8236, 0.0108], ["O", 0.369, 0.6275, 0.9517], ["O", 0.3373, 0.7416, 0.4673], ["Ti", 0.4364, 0.7581, 0.0441], ["Ti", 0.7062, 0.8322, 0.5994], ["O", 0.1789, 0.8643, 0.9695], ["N", 0.0421, 0.8686, 0.7699], ["O", 0.1723, 0.9853, 0.238], ["O", 0.443, 0.5841, 0.6921], ["O", 0.8923, 0.6533, 0.8248], ["O", 0.2941, 0.1868, 0.1526], ["O", 0.0494, 0.0553, 0.0084], ["Ti", 0.4517, 0.9728, 0.7629], ["O", 0.9786, 0.1457, 0.4887], ["Sc", 0.6111, 0.5032, 0.024], ["Sc", 0.9585, 0.9903, 0.6233], ["O", 0.1961, 0.2521, 0.653], ["Ti", 0.8816, 0.2557, 0.3667], ["N", 0.0699, 0.7165, 0.2923], ["Ti", 0.3249, 0.1263, 0.3079], ["O", 0.8859, 0.7977, 0.5959], ["O", 0.673, 0.0971, 0.4243], ["O", 0.7101, 0.2226, 0.7319], ["Ti", 0.6608, 0.6643, 0.3797], ["O", 0.693, 0.0132, 0.1712], ["O", 0.1294, 0.2356, 0.8631], ["Ti", 0.5545, 0.2914, 0.7126], ["O", 0.9311, 0.1312, 0.2587], ["O", 0.0766, 0.4896, 0.9016], ["O", 0.7909, 0.6231, 0.0486], ["N", 0.6182, 0.8401, 0.3912], ["O", 0.9909, 0.3114, 0.0555], ["O", 0.9101, 0.3406, 0.8306], ["O", 0.6695, 0.7756, 0.75], ["Sc", 0.2641, 0.5964, 0.5845], ["O", 0.0561, 0.6536, 0.5368], ["O", 0.2128, 0.4668, 0.4648], ["Ti", 0.0946, 0.376, 0.769], ["O", 0.5394, 0.6442, 0.1243], ["O", 0.9563, 0.8099, 0.0742], ["O", 0.0882, 0.9084, 0.4613], ["Ti", 0.6078, 0.2574, 0.4209], ["O", 0.1876, 0.695, 0.7285], ["O", 0.1886, 0.1665, 0.392], ["Ti", 0.3643, 0.5, 0.844], ["O", 0.9947, 0.3896, 0.6275]]}, "structure_after_r2scan": {"lattice_angstrom": [[10.71, -0.217, 0.076], [-0.217, 11.079, -0.211], [0.076, -0.211, 10.808]], "sites_fractional": [["Sc", 0.0895, 0.5432, 0.3458], ["O", 0.3753, 0.9744, 0.371], ["Ti", 0.9949, 0.7122, 0.6689], ["O", 0.0082, 0.3734, 0.3666], ["Ti", 0.411, 0.5489, 0.2335], ["O", 0.5619, 0.1715, 0.0678], ["O", 0.4148, 0.9306, 0.0876], ["Ti", 0.049, 0.0515, 0.3545], ["O", 0.6439, 0.6081, 0.878], ["O", 0.5051, 0.3875, 0.8666], ["N", 0.5426, 0.3253, 0.5587], ["Sc", 0.756, 0.0571, 0.8096], ["O", 0.3466, 0.7261, 0.2105], ["O", 0.8792, 0.9406, 0.367], ["O", 0.5786, 0.0139, 0.8747], ["Ti", 0.832, 0.3416, 0.6759], ["Ti", 0.7771, 0.7286, 0.9095], ["Ti", 0.928, 0.6795, 0.1575], ["Sc", 0.8982, 0.4495, 0.9906], ["Sc", 0.1345, 0.3168, 0.5051], ["O", 0.2923, 0.3958, 0.9667], ["Ti", 0.4526, 0.8759, 0.4697], ["O", 0.9472, 0.0772, 0.7917], ["O", 0.3305, 0.1178, 0.9252], ["Ti", 0.5732, 0.9804, 0.0439], ["O", 0.4764, 0.4242, 0.1363], ["O", 0.466, 0.2162, 0.3374], ["O", 0.4946, 0.5621, 0.3746], ["Ti", 0.9781, 0.1858, 0.9418], ["Sc", 0.4111, 0.2701, 0.0285], ["O", 0.9948, 0.5263, 0.1528], ["Ti", 0.9883, 0.9134, 0.9144], ["Ti", 0.7159, 0.9702, 0.3331], ["Sc", 0.1442, 0.4229, 0.0797], ["O", 0.5249, 0.9167, 0.6206], ["O", 0.7382, 0.2747, 0.2802], ["O", 0.7713, 0.9869, 0.6355], ["Sc", 0.2328, 0.019, 0.0517], ["Sc", 0.2217, 0.834, 0.3255], ["O", 0.3869, 0.8375, 0.8236], ["Ti", 0.9449, 0.7719, 0.4015], ["O", 0.7269, 0.3695, 0.0432], ["N", 0.2661, 0.9942, 0.7084], ["Ti", 0.7172, 0.2207, 0.1096], ["O", 0.445, 0.1625, 0.7274], ["O", 0.2388, 0.4984, 0.2268], ["N", 0.8147, 0.6934, 0.2981], ["O", 0.8052, 0.1412, 0.9856], ["Ti", 0.6304, 0.6001, 0.6988], ["Ti", 0.2147, 0.8434, 0.7811], ["O", 0.7176, 0.4511, 0.7055], ["O", 0.7926, 0.2993, 0.5103], ["N", 0.6781, 0.657, 0.5371], ["O", 0.8128, 0.8972, 0.8878], ["O", 0.2481, 0.4844, 0.7441], ["Ti", 0.2708, 0.1546, 0.7637], ["O", 0.6121, 0.8216, 0.0227], ["O", 0.3991, 0.6259, 0.9696], ["O", 0.3336, 0.7565, 0.477], ["Ti", 0.4518, 0.7505, 0.0756], ["Ti", 0.6984, 0.8316, 0.5965], ["O", 0.1673, 0.8692, 0.9451], ["N", 0.0344, 0.8656, 0.7465], ["O", 0.1787, 0.9882, 0.2373], ["O", 0.4617, 0.5748, 0.6982], ["O", 0.8856, 0.6567, 0.7897], ["O", 0.2953, 0.1834, 0.1495], ["O", 0.0473, 0.0516, 0.0112], ["Ti", 0.4442, 0.9774, 0.7631], ["O", 0.9843, 0.1493, 0.4932], ["Sc", 0.6156, 0.5136, 0.0311], ["Sc", 0.9594, 0.987, 0.6154], ["O", 0.2111, 0.2667, 0.6583], ["Ti", 0.8907, 0.2544, 0.3717], ["N", 0.0609, 0.7309, 0.2732], ["Ti", 0.3278, 0.1268, 0.3032], ["O", 0.8807, 0.8083, 0.5752], ["O", 0.6599, 0.0886, 0.4329], ["O", 0.7137, 0.2192, 0.7327], ["Ti", 0.647, 0.6678, 0.3709], ["O", 0.6852, 0.0173, 0.1772], ["O", 0.133, 0.2363, 0.8665], ["Ti", 0.562, 0.2935, 0.7162], ["O", 0.9474, 0.1365, 0.2598], ["O", 0.0741, 0.4863, 0.9185], ["O", 0.7974, 0.6026, 0.0376], ["N", 0.6117, 0.8371, 0.3979], ["O", 0.9911, 0.3049, 0.0662], ["O", 0.9155, 0.3264, 0.8372], ["O", 0.6699, 0.77, 0.7453], ["Sc", 0.3024, 0.5951, 0.5907], ["O", 0.013, 0.6459, 0.4969], ["O", 0.2122, 0.4838, 0.4763], ["Ti", 0.102, 0.379, 0.7827], ["O", 0.5563, 0.6448, 0.1609], ["O", 0.9354, 0.7854, 0.0227], ["O", 0.0854, 0.9139, 0.4549], ["Ti", 0.6124, 0.249, 0.4256], ["O", 0.1756, 0.697, 0.6876], ["O", 0.1953, 0.1747, 0.3929], ["Ti", 0.3753, 0.4982, 0.8564], ["O", 0.0057, 0.3917, 0.6385]]}, "run_times": ["r²SCAN and HSE06 on the channel in our DFT code, 2 runs (3 to 12 atoms): 8 to 30 s each on 16 vCPUs (AMD EPYC, Intel Xeon).", "melt and quench of the film with PET-MAD, 16 runs (130 atoms): 1,699 to 2,487 s each on 4 vCPUs (AMD EPYC).", "relaxation of the sheet on the film with PET-MAD and D3, 16 runs (166 atoms): 475 to 849 s each on 4 vCPUs (AMD EPYC).", "r²SCAN+rVV10 relaxation of the stack in our DFT code, 16 runs (166 atoms): 68 to 219 s each on 16 vCPUs (AMD EPYC, Intel Xeon).", "melt, quench and vibrations of the glass with PET-MAD, on its energy's gradient, 6 runs (102 atoms): 2,714 to 4,070 s each on 4 vCPUs (AMD EPYC).", "r²SCAN relaxation of the glass in our DFT code, 6 runs (102 atoms): 186 to 456 s each on 16 vCPUs (AMD EPYC, Intel Xeon).", "levels of the glass in our DFT code, once with HSE06 and twice with dielectric-dependent PBE0, 6 runs (102 atoms): 297 to 1,147 s each on 16 vCPUs (AMD EPYC, Intel Xeon)."]}